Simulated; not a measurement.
{"formula": "AgO", "space_group": "I4_1/a", "property": "spin–orbit splittings at the band edges", "method": {"name": "r²SCAN with spin–orbit coupling", "program": "dft", "known_error": "In our tests on 11 semiconductors with no atom heavier than tellurium, r²SCAN's split-off energies were typically 5% under the measured ones (in Carrier and Wei, arXiv:cond-mat/0403409), while its gaps are usually too narrow, and its spin splittings have had only one test against measurement (Sakano et al., arXiv:1205.3005)."}, "notes": ["The bands, and so the gap, were made self-consistent with spin–orbit coupling, with no atom moved.", "The crystal has an inversion, which with time reversal keeps every level twofold, so no band's spins are split.", "Coordinates of k are in the reciprocal axes of the conventional cell."], "caution": "The crystal's structure or ground state is in some doubt; see the notes after the results.", "structure": {"origin_choice": 2, "cell": {"a": 6.829, "c": 9.225}, "sites": [["Ag", "8c", 0, 0, 0], ["Ag", "8d", 0, 0, 0.5], ["O", "16f", 0.0836, 0.009, 0.2112]], "relaxed_in": "r²SCAN", "starting_structure": "a measured one from the Crystallography Open Database"}, "values": {"r²SCAN_gap_without_the_coupling_eV": 0.24, "r²SCAN_gap_with_the_coupling_eV": 0.23, "valence_top_at": "Γ", "conduction_bottom_at": "near k = (0.04, 0.25, 0.63)", "valence_spin_splitting_meV": 0, "valence_spin_splitting_coefficient_α_eV_Å": 0, "conduction_spin_splitting_meV": 0, "conduction_spin_splitting_coefficient_α_eV_Å": 0}, "measured": ["Measured on AgO (P21/c): band gap 1.0 eV (lower end of a quoted experimental range).", "Measured on AgO (P21/c): band gap 1.1 eV (upper end of a quoted experimental range).", "Measured on AgO (monoclinic, P21/c): band gap 0.7 eV."], "ground_state": {"method": "r²SCAN", "program": "dft", "energy_above_hull_meV_per_atom": 0, "magnetic_order": "none"}, "notes_on_the_results": {"notes": ["Without the coupling, the valence edge at Γ has three levels within 47 meV. With it, the second pair of levels there lies 14 meV lower than the first, and the third 57 meV lower. The closest fit to one threefold level has a split-off energy of 19 meV. That doesn't count as a value, since unrelated levels can fit so small an energy by chance.", "Without the coupling, the conduction edge isn't a threefold level that lies clear of the other bands, so it gets no split-off energy.", "The remaining notes are on the crystal's structure and ground state.", "In r²SCAN, a gap as narrow as this crystal's is often half the real one, or less."]}, "run_times": {"this_property": ["r²SCAN+SOC single point with band energies (16 atoms, 4×4×4 k-mesh, with a search for the band edges over many further k-points): 9 s on 16 vCPUs (AMD EPYC)."]}}